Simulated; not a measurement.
{"property": "formation energy and charge levels of a defect in a 2D semiconductor or insulator", "host": "monolayer MoTe₂ (2H)", "formula": "MoTe2", "defect": "Sn on a site of Mo beside an adatom of H", "symbol": "Sn_Mo–H_ad", "series": ["Atoms on a site of Mo, beside an adatom of H, in monolayer MoTe₂, with what is put in changing", "Monolayers with Sn on the site of a cation beside H as an adatom, with the host changing"], "method": "Plane-wave PAW DFT in our DFT code, on a free-standing monolayer that repeats only in its plane, with no symmetry and no vibrations. r²SCAN+rVV10 made 122 rough relaxations in a cell of 36 sites at one k-point, from different sites, remade bonds, random moves and net spins, and from the lowest neutral shapes among 120 relaxations in a learned potential. The search had no starts from the learned potential PET-MAD. In 3,051 other cases its starts gave a neutral form over 0.1 eV (4% of a typical gap) below the other first starts' in 1.0%, and such a form of another defect in 2.4%. That test covered only neutral states. r²SCAN+rVV10 relaxed the lowest few at each charge in the main cell of 108 sites at Γ, and HSE06, which has no dispersion here, relaxed the lowest few of those, and each charge's shape at the next. r²SCAN+rVV10 also tried HSE06's lowest. rev-vdW-DF2 relaxed only r²SCAN+rVV10's lowest, or failing that HSE06's. Each of these three functionals has its own lattice, which is held. Forces were brought under 0.025 eV/Å. The charges from −2 to +2 were tried. The screened hybrid is a single point on HSE06's structure. It is r²SCAN with a share of exact exchange that follows the sheet's calculated screening, from 5% at short range to 100% at long range. Spin–orbit coupling is only in the values that name it, which are single points with any moment along the normal. Each listed charge's lowest state in the main cell was tested by our DFT code's search for lower electronic states. A charged cell is corrected to a lone defect by our own form of the dielectric-slab correction (after Komsa and others, Phys. Rev. X 4, 031044), with r²SCAN+rVV10's static polarisabilities and the far atoms' potentials.", "lab_check_and_known_error": "This kind missed its lab check for levels, sites and ionisation energies, and passed it for the type of doping. The levels were measured by tunnelling in Mo and W dichalcogenides on substrates, while these sheets are free, and are themselves uncertain by 0.1 to 0.35 eV. With spin–orbit shifts added, HSE06's one-electron levels missed 21 measured depths by 0.30 eV on average (14% of the gap, against a mark of 10%), mostly by being shallower, and ordered 87% of clearly different pairs rightly. Its charge transition levels missed 12 by 0.29 eV (15%), the screened hybrid's by 0.27 (14%), and both ordered only 55% rightly. HSE06 had the measured type of doping in 24 of 26 cases, and the site, shape or spin in 10 of 14, some of them measured on thicker crystals, and two hosts' ionisation energies missed by 3% on average. Before doubtful measurements were set aside those were 25 of 29, 10 of 15 and, for three hosts, 6%. No formation energy was checked against a measurement. In r²SCAN+rVV10, and mostly in Mo and W dichalcogenides, a cell about twice as large moved formation energies and levels by 0.02 eV on average (under 1% of the mean energy or gap), though a shallow carrier's can move by 0.2. In that functional VASP repeated 49 formation energies to 0.02 eV on average (0.7% of their mean size), and 99 levels to under 0.01 eV (0.3% of the gap). In 59 cases from across this kind, a search with three times the starts found an HSE06 state that was over 0.1 eV lower (4% of a typical gap) at 10 of 195 charges, by up to 0.85 eV, though at none in a Mo or W dichalcogenide.", "definitions": "A defect counts as named while its guests stay near their sites and no other atom leaves its own by most of a bond. Other defects of the same atoms, such as swaps, weren't searched in full. Charge transition levels are thermodynamic, between the lowest shapes and spins found at each charge, and include the weakly screened energy of charging a sheet in vacuum. Of the band gaps, only the screened hybrid's and G₀W₀'s have that energy too, so a level just beyond another method's edge (a negative depth) can be inside a free sheet's gap. The screened hybrid's depths can be a few tenths of an eV too large, as its gap is mostly wider than G₀W₀'s and lacks spin–orbit coupling. A substrate or a dielectric would narrow the gap, and make donors and acceptors shallower. A carrier spreads over the cell if its mean weight on the outer half of the atoms is over 60% of that on all. A charge that is only such a carrier isn't counted, and a method that doesn't hold a charge has no value for its levels. A defect that is positive at mid-gap acts as a donor, and one that is negative as an acceptor, while a neutral one may still be a deep trap. There two charges are given where a level lies within 0.1 eV, and a neutral defect's spread carrier counts as given up. The screening length is 2π times the in-plane polarisability. One-electron levels are Kohn–Sham eigenvalues above that method's valence band, aligned by the far atoms with no charge correction. They're among the ten bands on either side of the last filled one, less those that spread over the cell. Without spin or spin–orbit coupling each holds two electrons. HSE06's solid reservoirs have r²SCAN+rVV10's cells, which are scaled to its own minimum unless they hold layers, chains or molecules. In a limit that is rich in one of the host's elements, the monolayer sets the other's, and no further compound is considered. A method in which the monolayer is unstable against its elements has no such limits. Heights count from the bent sheet, and nearest atoms are in Å from the defect's middle, with z along the normal. Moments are Hirshfeld's. A small v is a vacancy.", "notes": ["In HSE06 and r²SCAN+rVV10 neutral Sn_Mo–H_ad is metastable, since the same atoms are lower as another defect, which is described at the end. No barrier between them was calculated, and no other neutral value is of that form.", "Sn_Mo–H_ad(+1) has another spin within 0.05 eV in HSE06, so its spin is undecided.", "Sn_Mo–H_ad(0) has opposed moments in HSE06, which favours them, so it may be a broken-symmetry stand-in for the true spin state. Its largest moment is 0.6 μB there, and 0.5 in r²SCAN+rVV10.", "Sn_Mo–H_ad(-1) has opposed moments in HSE06, which favours them, so it may be a broken-symmetry stand-in for the true spin state. Its largest moment is 0.6 μB there, and 0.0 in r²SCAN+rVV10.", "In r²SCAN+rVV10 the level to the charge +2 lies well inside the valence band, and isn't listed.", "In HSE06 the level to the charge -2 lies well inside the conduction band, and isn't listed."], "host_values": {"lattice_constants_Å": {"HSE06": [3.512], "r²SCAN+rVV10": [3.54], "rev-vdW-DF2": [3.538]}, "bonds_in_HSE06_Å": {"Mo–Te": [2.7]}, "band_gap_eV": {"HSE06": 1.57, "screened hybrid": 1.9, "r²SCAN+rVV10": 1.17, "rev-vdW-DF2": 1.11, "r²SCAN+rVV10 with spin–orbit coupling": 1.04, "G₀W₀ from r²SCAN, on HSE06's structure": 1.67}, "valence_band_from_the_vacuum_eV": {"HSE06": -5.22, "screened hybrid": -5.4, "r²SCAN+rVV10": -5.08, "rev-vdW-DF2": -5.08, "r²SCAN+rVV10 with spin–orbit coupling": -4.95}, "static_screening_length_in_r²SCAN+rVV10_Å": 67.6, "carriers_trapped_by_the_perfect_sheet": {"about": "In the same cells and methods, the sheet with no defect was searched for a pair of holes or of electrons that traps itself, from joined atoms and broken bonds, and in HSE06 for a single carrier, from a few distortions. A positive depth means that they are lower trapped than in the band, and a negative one that the state is metastable. No barrier to trapping was calculated, and none of this was checked against a measurement.", "states": [{"carriers": "an electron", "structure_in_HSE06": "No bond is made or broken. The largest moment is 0.78 μB, on Mo.", "transition": "(0/-1)", "below_the_conduction_band_eV": {"HSE06": -0.06, "screened hybrid": 0.02}}, {"carriers": "two electrons", "structure_in_HSE06": "No bond is made or broken. The largest moment is 0.80 μB, on Mo.", "transition": "(0/-2)", "below_the_conduction_band_eV": {"HSE06": -0.33, "screened hybrid": -0.24}}]}, "formation_energy_eV_per_formula_unit": {"HSE06": -1.0, "r²SCAN+rVV10": -0.66, "rev-vdW-DF2": -0.53}}, "formation_energy_when_neutral_eV": {"caution": "Some of these results are doubtful; see the notes after them.", "from α-Sn, H₂ gas and bcc Mo": {"HSE06": 3.42, "r²SCAN+rVV10": 3.19, "rev-vdW-DF2": 3.18}, "on the two limits": "They are lower bounds, since a guest's own compounds with the host's elements may form first, which can raise them by several eV.", "Mo-rich, with Sn from α-Sn and H from H₂ gas": {"HSE06": 3.42, "r²SCAN+rVV10": 3.19, "rev-vdW-DF2": 3.18}, "Te-rich, with Sn from α-Sn and H from H₂ gas": {"HSE06": 2.42, "r²SCAN+rVV10": 2.53, "rev-vdW-DF2": 2.65}, "notes_on_the_results": {"caution": ["At the charge 0 the same atoms were 0.2 eV lower as another defect, in HSE06, which isn't counted."]}}, "energy_to_part_it_into_its_two_neutral_defects_eV": {"HSE06": 1.53, "r²SCAN+rVV10": 1.49, "rev-vdW-DF2": 1.51}, "charge_with_the_Fermi_level_at_mid_gap": {"HSE06": "0 or -1", "screened hybrid": "0", "r²SCAN+rVV10": "0", "rev-vdW-DF2": "0 or -1"}, "charges_stable_within_the_gap": {"HSE06": [1, 0, -1], "screened hybrid": [1, 0, -1]}, "charge_transition_levels": [{"transition": "(+1/0)", "caution": "Some of these results are doubtful; see the notes after them.", "from_the_vacuum_eV": {"HSE06": -4.97, "screened hybrid": -4.93, "r²SCAN+rVV10": -4.99, "rev-vdW-DF2": -5.08, "r²SCAN+rVV10 with spin–orbit coupling": -4.96}, "above_the_valence_band_eV": {"HSE06": 0.24, "screened hybrid": 0.47, "r²SCAN+rVV10": 0.09, "rev-vdW-DF2": 0.0, "r²SCAN+rVV10 with spin–orbit coupling": -0.02}, "below_the_conduction_band_eV": {"HSE06": 1.33, "screened hybrid": 1.43, "r²SCAN+rVV10": 1.09, "rev-vdW-DF2": 1.11, "r²SCAN+rVV10 with spin–orbit coupling": 1.06}, "notes_on_the_results": {"caution": ["At the charge 0 the same atoms were 0.2 eV lower as another defect, in HSE06, which isn't counted."]}}, {"transition": "(0/-1)", "caution": "Some of these results are doubtful; see the notes after them.", "from_the_vacuum_eV": {"HSE06": -4.36, "screened hybrid": -4.33, "r²SCAN+rVV10": -4.37, "rev-vdW-DF2": -4.46, "r²SCAN+rVV10 with spin–orbit coupling": -4.35}, "above_the_valence_band_eV": {"HSE06": 0.85, "screened hybrid": 1.07, "r²SCAN+rVV10": 0.71, "rev-vdW-DF2": 0.62, "r²SCAN+rVV10 with spin–orbit coupling": 0.6}, "below_the_conduction_band_eV": {"HSE06": 0.72, "screened hybrid": 0.83, "r²SCAN+rVV10": 0.47, "rev-vdW-DF2": 0.48, "r²SCAN+rVV10 with spin–orbit coupling": 0.44}, "notes_on_the_results": {"caution": ["At the charge 0 the same atoms were 0.2 eV lower as another defect, in HSE06, which isn't counted. At the charge -1 the same atoms were 0.3 eV lower as another defect, in r²SCAN+rVV10's rough search, which isn't counted."]}}], "agreement_of_the_methods": "HSE06, r²SCAN+rVV10 and rev-vdW-DF2 agree on the sign of the formation energy from the elements, and span 0.24 eV, or 7% of the largest. HSE06, screened hybrid, r²SCAN+rVV10 and rev-vdW-DF2 agree on its charge at mid-gap, though a level lies close to there. From the vacuum, the 4 functionals' (+1/0) levels span 0.15 eV, or 10% of HSE06's gap. From the vacuum, the 4 functionals' (0/-1) levels span 0.13 eV, or 8% of HSE06's gap.", "states": [{"charge": 1, "method": "HSE06", "net_spin_μB": 2, "structure": "One Sn lies 0.24 Å along the normal and 0.75 Å sideways from a site of Mo, with 5 Te at 2.78 (×2), 2.82 (×2) and 2.97 Å and 2 Mo at 3.01 Å. From it, that site's other neighbours are 1 Te at 3.63 Å. One H lies 1.37 Å beyond the sheet's outer plane of atoms, leaning from its nearest atom, with 1 Te at 1.68 Å. The Sn and the H are 5.25 Å apart.", "largest_moments_μB": ["Mo 0.58", "Mo 0.58", "Mo 0.40", "Mo 0.40", "Mo 0.22", "Mo 0.22", "Mo -0.12"], "Bader_charges_e": ["Sn +0.71", "H -0.23"], "one_electron_levels_in_the_gap_eV": {"HSE06": ["1.04: up, empty, 71% on Mo, 28% on Te", "1.33: up, empty, 54% on Mo, 43% on Te", "1.50: up, empty, 52% on Mo, 41% on Te, 7% on Sn", "0.78: down, empty, 66% on Mo, 29% on Te, 5% on Sn", "0.99: down, empty, 70% on Mo, 29% on Te", "1.55: down, empty, 50% on Mo, 45% on Te, 6% on Sn"], "r²SCAN+rVV10 with spin–orbit coupling": ["0.30: empty", "0.45: empty", "0.67: empty", "0.91: empty", "1.04: empty"]}, "charge_correction_eV": 0.66, "nearest_atoms": ["Sn 1.70 0.98 -0.26", "H -1.70 -0.98 3.23", "Te -0.84 -0.48 1.87", "Te -0.68 -0.39 -1.38", "Te 0.95 3.02 -2.01", "Te 3.09 -0.69 -2.01", "Te 2.95 -0.57 1.73", "Te 0.98 2.84 1.73", "Te -4.35 -0.43 1.93", "Te -2.55 -3.55 1.93", "Mo 4.68 0.62 -0.11", "Mo 2.88 3.75 -0.11", "Mo -2.69 0.58 0.14", "Mo -0.84 -2.61 0.14", "Te 4.60 2.66 -1.90", "Mo -0.78 3.87 -0.03", "Mo 2.96 -2.62 -0.03", "Te 4.56 2.63 1.70", "Te -2.46 2.70 1.80", "Te 1.11 -3.48 1.80"], "next_states_found": [{"higher_by_eV": {"HSE06": 0.01}, "net_spin_μB": 0, "structure": "One Sn lies 0.25 Å along the normal and 0.73 Å sideways from a site of Mo, with 5 Te at 2.79 (×2), 2.82 (×2) and 2.96 Å and 2 Mo at 3.01 Å. From it, that site's other neighbours are 1 Te at 3.61 Å. One H lies 1.37 Å beyond the sheet's outer plane of atoms, leaning from its nearest atom, with 1 Te at 1.68 Å. The Sn and the H are 5.24 Å apart. Its moments are opposed (a broken-symmetry state), so this isn't a true gap between multiplets."}, {"higher_by_eV": {"HSE06": 0.18}, "net_spin_μB": 2, "structure": "One Sn lies 0.28 Å along the normal and 0.75 Å sideways from a site of Mo, with 5 Te at 2.78 (×2), 2.84 (×2) and 2.93 Å and 2 Mo at 3.01 Å. From it, that site's other neighbours are 1 Te at 4.00 Å. One H lies 1.75 Å along the normal and 0.80 Å sideways from a site of Mo, with 1 Te at 1.69 Å. The sheet bends by 0.2 Å across the cell. The Sn and the H are 2.60 Å apart."}]}, {"charge": 0, "method": "HSE06", "net_spin_μB": 1, "structure": "One Sn lies 0.23 Å along the normal and 0.73 Å sideways from a site of Mo, with 5 Te at 2.79 (×2), 2.80, 2.82 and 2.95 Å and 2 Mo at 3.01 and 3.03 Å. From it, that site's other neighbours are 1 Te at 3.59 Å. One H lies 1.36 Å beyond the sheet's outer plane of atoms, leaning from its nearest atom, with 1 Te at 1.69 Å. The Sn and the H are 5.22 Å apart.", "largest_moments_μB": ["Mo 0.63", "Mo -0.62", "Mo 0.58", "Mo 0.52", "Mo 0.20", "Mo -0.14", "Mo -0.10"], "Bader_charges_e": ["Sn +0.72", "H -0.24"], "one_electron_levels_in_the_gap_eV": {"HSE06": ["0.18: up, filled, 63% on Mo, 35% on Te", "1.10: up, empty, 61% on Mo, 37% on Te", "1.53: up, empty, 55% on Mo, 39% on Te, 6% on Sn", "0.17: down, filled, 68% on Mo, 30% on Te", "0.98: down, empty, 66% on Mo, 30% on Te", "1.50: down, empty, 54% on Mo, 41% on Te, 5% on Sn"], "r²SCAN+rVV10 with spin–orbit coupling": ["0.12 (×2): filled", "0.45: empty", "0.78: empty"]}, "nearest_atoms": ["Sn 1.68 0.99 -0.25", "H -1.68 -0.99 3.22", "Te -0.82 -0.48 1.87", "Te -0.66 -0.39 -1.39", "Te 3.07 -0.67 -1.99", "Te 0.95 3.03 -2.00", "Te 2.93 -0.56 1.72", "Te 0.98 2.87 1.74", "Te -2.55 -3.55 1.92", "Te -4.35 -0.44 1.94", "Mo 2.86 3.76 -0.10", "Mo 4.69 0.61 -0.10", "Mo -0.83 -2.60 0.13", "Mo -2.68 0.55 0.13", "Te 4.59 2.65 -1.88", "Mo 2.97 -2.62 -0.03", "Mo -0.77 3.90 -0.03", "Te 4.55 2.63 1.70", "Te 1.11 -3.49 1.80", "Te -2.44 2.69 1.78"], "next_states_found": [{"higher_by_eV": {"HSE06": 0.2}, "net_spin_μB": 1, "structure": "One Sn lies 0.27 Å along the normal and 0.74 Å sideways from a site of Mo, with 5 Te at 2.79 (×2), 2.82, 2.84 and 2.91 Å and 2 Mo at 3.01 and 3.03 Å. From it, that site's other neighbours are 1 Te at 3.97 Å. One H lies 1.75 Å along the normal and 0.78 Å sideways from a site of Mo, with 1 Te at 1.69 Å. The sheet bends by 0.2 Å across the cell. The Sn and the H are 2.57 Å apart. Its moments are opposed (a broken-symmetry state), so this isn't a true gap between multiplets."}, {"higher_by_eV": {"HSE06": 0.37}, "net_spin_μB": 3, "structure": "One Sn lies 0.25 Å along the normal and 0.74 Å sideways from a site of Mo, with 5 Te at 2.79 (×2), 2.82 (×2) and 2.94 Å and 2 Mo at 3.03 Å. From it, that site's other neighbours are 1 Te at 3.99 Å. One H lies 1.74 Å along the normal and 0.82 Å sideways from a site of Mo, with 1 Te at 1.69 Å. The sheet bends by 0.2 Å across the cell. The Sn and the H are 2.56 Å apart."}]}, {"charge": -1, "method": "HSE06", "net_spin_μB": 0, "structure": "One Sn lies 0.23 Å along the normal and 0.75 Å sideways from a site of Mo, with 5 Te at 2.79 (×2), 2.81 (×2) and 2.92 Å and 2 Mo at 3.02 Å. From it, that site's other neighbours are 1 Te at 3.59 Å. One H lies 1.34 Å beyond the sheet's outer plane of atoms, leaning from its nearest atom, with 1 Te at 1.69 Å. The Sn and the H are 5.25 Å apart.", "largest_moments_μB": ["Mo 0.63", "Mo 0.63", "Mo -0.63", "Mo -0.63", "Mo 0.14", "Mo 0.10", "Mo 0.10"], "Bader_charges_e": ["Sn +0.73", "H -0.25"], "one_electron_levels_in_the_gap_eV": {"HSE06": ["0.05: up, filled, 61% on Mo, 34% on Te, 5% on Sn", "0.13: up, filled, 70% on Mo, 28% on Te", "0.31: up, filled, 67% on Mo, 32% on Te", "1.48: up, empty, 47% on Mo, 45% on Te, 7% on Sn", "0.12: down, filled, 71% on Mo, 29% on Te", "0.36: down, filled, 53% on Mo, 43% on Te"], "r²SCAN+rVV10 with spin–orbit coupling": ["0.16 (×2): filled", "0.25 (×2): filled"]}, "charge_correction_eV": 0.62, "nearest_atoms": ["Sn 1.71 0.99 -0.25", "H -1.71 -0.99 3.20", "Te -0.81 -0.46 1.87", "Te -0.62 -0.36 -1.37", "Te 3.09 -0.68 -2.01", "Te 0.95 3.01 -2.01", "Te 2.96 -0.57 1.73", "Te 0.98 2.84 1.73", "Te -2.55 -3.54 1.92", "Te -4.34 -0.43 1.92", "Mo 4.70 0.58 -0.10", "Mo 2.85 3.78 -0.10", "Mo -0.83 -2.58 0.13", "Mo -2.65 0.58 0.13", "Te 4.59 2.65 -1.87", "Mo -0.77 3.89 -0.04", "Mo 2.98 -2.61 -0.04", "Te 4.55 2.63 1.68", "Te -2.45 2.71 1.79", "Te 1.12 -3.47 1.79"], "next_states_found": [{"higher_by_eV": {"HSE06": 0.31}, "net_spin_μB": 0, "structure": "One Sn lies 0.26 Å along the normal and 0.78 Å sideways from a site of Mo, with 5 Te at 2.79 (×2), 2.83 (×2) and 2.88 Å and 2 Mo at 3.00 Å. From it, that site's other neighbours are 1 Te at 3.94 Å. One H lies 1.78 Å along the normal and 0.73 Å sideways from a site of Mo, with 1 Te at 1.68 Å. The sheet bends by 0.1 Å across the cell. The Sn and the H are 2.57 Å apart."}]}], "lowest_neutral_shapes_of_the_search": [{"method": "r²SCAN+rVV10, roughly, in the small cell", "above_the_lowest_eV": 0.0, "net_spin_μB": 1, "structure": "One Sn lies 0.19 Å along the normal and 0.83 Å sideways from a site of Mo, with 5 Te at 2.79 (×2), 2.81 (×2) and 3.06 Å and 2 Mo at 2.98 Å. From it, that site's other neighbours are 1 Te at 3.60 Å. One H lies 1.37 Å beyond the sheet's outer plane of atoms, leaning from its nearest atom, with 1 Te at 1.70 Å. The Sn and the H are 5.23 Å apart."}, {"method": "r²SCAN+rVV10, roughly, in the small cell", "above_the_lowest_eV": 0.12, "net_spin_μB": 1, "structure": "One Sn lies 0.26 Å along the normal and 0.78 Å sideways from a site of Mo, with 5 Te at 2.80 (×2), 2.83, 2.86 and 2.92 Å and 2 Mo at 2.98 and 3.00 Å. From it, that site's other neighbours are 1 Te at 3.96 Å. One H lies 1.73 Å along the normal and 0.78 Å sideways from a site of Mo, with 1 Te at 1.69 Å. The Sn and the H are 2.55 Å apart."}, {"method": "r²SCAN+rVV10, roughly, in the small cell", "above_the_lowest_eV": 0.74, "net_spin_μB": 1, "structure": "One Sn lies 0.07 Å along the normal and 0.15 Å sideways from a site of Mo, with 6 Te at 2.85 (×3), 2.86, 2.92 and 2.98 Å. One H lies 0.03 Å beyond the sheet's outer plane of atoms, in line with a site of Mo along the normal, with 1 Mo at 1.72 Å. The Sn and the H are 4.38 Å apart."}, {"method": "r²SCAN+rVV10, roughly, in the small cell", "above_the_lowest_eV": 0.91, "net_spin_μB": 3, "structure": "One Sn lies 0.30 Å along the normal and 0.66 Å sideways from a site of Mo, with 5 Te at 2.79 (×2), 2.83 (×2) and 2.98 Å and 2 Mo at 3.10 Å. From it, that site's other neighbours are 1 Te at 3.57 Å. One H lies 0.13 Å beyond the sheet's outer plane of atoms, bridging two atoms, with 1 Mo at 1.82 Å and 1 Te at 1.91 Å. The Sn and the H are 4.80 Å apart."}], "the_same_neutral_atoms_as_another_defect": {"lower_by_eV": {"HSE06": 0.21, "r²SCAN+rVV10": 0.23}, "method": "HSE06", "net_spin_μB": 1, "structure": "One Sn lies 0.14 Å sideways from a site of Mo, with 6 Te at 2.84 (×2), 2.87 (×2) and 2.92 (×2) Å. One H lies in the sheet's middle plane, bridging two atoms, with 2 Mo at 1.88 and 1.91 Å. The Sn and the H are 2.54 Å apart."}, "run_times": ["r²SCAN+rVV10 single point in our DFT code (36 atoms): 14 s on 4 vCPUs (AMD EPYC).", "r²SCAN+rVV10 rough relaxations of the search, up to eight in turn, in our DFT code, 20 runs (37 atoms): 28 to 2,503 s each on 4 vCPUs (AMD EPYC, AMD EPYC 9755).", "relaxations with a learned potential, and not DFT (37 atoms): 7 s on one shared H100.", "r²SCAN+rVV10 single point in our DFT code, 6 runs (108 to 109 atoms): 46 to 321 s each on 16 vCPUs (AMD EPYC, AMD EPYC 9755).", "r²SCAN+rVV10 relaxation in our DFT code, 21 runs (109 atoms): 180 to 1,916 s each on 16 vCPUs (AMD EPYC 9755, Intel Xeon 6975P-C, Intel Xeon Platinum 8488C).", "HSE06 single point in our DFT code (108 atoms): 408 s on 16 vCPUs (AMD EPYC).", "HSE06 relaxation in our DFT code, 19 runs (109 atoms): 17 to 65 s each on one H100.", "r²SCAN+rVV10 search for a lower electronic state in our DFT code, 4 runs (109 atoms): 763 to 1,169 s each on 16 vCPUs (AMD EPYC 9755, Intel Xeon 6975P-C).", "HSE06 search for a lower electronic state in our DFT code, 5 runs (109 atoms): 80 to 222 s each on one H100.", "r²SCAN+rVV10 search for a lower electronic state in our DFT code, in which at least one calculation stopped for want of memory, 2 runs (109 atoms): 492 to 782 s each on 16 vCPUs (AMD EPYC 9755).", "r²SCAN+rVV10 search for a lower electronic state in our DFT code, 2 runs (109 atoms): 96 to 152 s each on one H100.", "screened hybrid single point in our DFT code (108 atoms): 43 s on one H200.", "screened hybrid single point with a search for a lower electronic state in our DFT code, 4 runs (109 atoms): 188 to 233 s each on one H100.", "rev-vdW-DF2 single point in our DFT code (108 atoms): 52 s on 16 vCPUs (AMD EPYC).", "rev-vdW-DF2 relaxation with a search for a lower electronic state in our DFT code, 4 runs (109 atoms): 218 to 882 s each on 16 vCPUs (AMD EPYC 9755).", "r²SCAN+rVV10 spin–orbit single point in our DFT code (108 atoms): 17 s on one H100.", "r²SCAN+rVV10 spin–orbit single point with a search for a lower electronic state in our DFT code, 4 runs (109 atoms): 28 to 94 s each on one H100."]}